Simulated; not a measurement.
{"subject": "A step of wet etching: the Si–Si bond of Si(OH)₃–SiH₂BH₃⁻, attacked in water by OH⁻, with 3 further water molecules", "context": "The cluster is a free molecule that stands for one site of boron-doped silicon, with no lattice to hold it. The etchant is met in TMAH, KOH and ammonia baths. Clusters and etchants are crossed systematically, so this needn't be a workable etch, and one step's rate isn't a film's etch rate.", "cluster_smiles": "[BH3-][SiH2:2][Si:1](O)(O)O", "etchant_smiles": "[OH-:3]", "numbered_atoms": "1 is the centre, 2 leaves it, and 3 or an atom like it attacks. Protons on N, O, S and halogens are free to move, so the names are of the starting forms.", "total_charge": -2, "method": {"search": "A learned potential (OrbMol-v2), with a correction for the solvent that we fitted to DFT, searched at random for the complexes, intermediates and saddles, with protons passing directly or by way of the other molecules. It kept only paths on which the named etchant breaks the named bond, though a water may bind the centre too, and which leave the cluster's other bonds whole. So an attack by another of the molecules, on another bond or on a capping group may be faster. Most of that search ran on a quicker network that we taught to copy the potential, which then refined the lowest. All structures are closed shells, so no path by way of radicals, or of the solid's own electrons and holes, was searched.", "structures_and_vibrations": "B3LYP-D4 in PySCF, in a C-PCM continuum of water with SMD's radii (but at least 2 Å for metals), then converged the lowest candidates, followed each saddle downhill to both its ends by relaxations in short steps, and gave the vibrations, by differences of its forces. Its basis is def2-SVP on H to F, and def2-TZVP on heavier atoms without the main groups' f functions, with diffuse functions on N, chalcogens and halogens. Every structure, vibration and energy here is from DFT or beyond. ", "energies": "Final energies are single points by PySCF, in the def2-TZVPD basis with density fitting, in SMD's continuum of water at 25 °C, with SMD18's radii for Br and I and at least 2 Å for each metal. Elements past Kr have def2's scalar-relativistic core potentials, and there is no other relativity, no spin–orbit coupling and no counterpoise correction. The second continuum is C-PCM, with 1.2 times the van der Waals radii (1.32 Å for H, and at least 2.4 Å for metals) and no surface tensions. The values in a vacuum are on the same structures. There most ions with two or more negative charges don't bind their last electrons, which only the basis holds in. CCSD(T) is a composite estimate of its basis limit in a vacuum, with ωB97M-V's solvation energy added: Hartree–Fock in quadruple zeta, MP2's correlation extrapolated from triple and quadruple zeta (both by PySCF), and Psi4's DLPNO-CCSD(T) less its local MP2 in triple zeta, with its normal cut-offs, but for a tight one on pairs and looser ones on triples. The bases are jun-cc-pV(n+d)Z for H, B to F and Al to Cl, cc-pwCVnZ for the d block, and aug-cc-pwCVnZ less its highest diffuse shell for the heavier p block, with core potentials from Cu on. The d block's outer cores and the heavier p block's d shells are correlated, and other cores are frozen. On 14 small reactions of ours, the local approximation was 0.014 eV (0.6% of their mean size) from canonical CCSD(T) on average, and at most 0.04 eV (3%), and bound every complex a little too weakly.", "charges_and_bond_orders": "Charges, Wiberg's bond orders (both in intrinsic atomic orbitals) and frontier levels are ωB97M-V's in SMD. Atoms are numbered by their lines in that point's own structure, and angles are in degrees.", "free_energies": "A free energy adds to each method's energy the zero-point and thermal terms of a rigid rotor and harmonic oscillator, with Grimme's free-rotor entropy for soft modes, at 1 mol/L. Each state is the lowest arrangement that was found for it, with no symmetry number or entropy of conformers, so values are for one bond. Changes of conformer and of hydrogen bonds, the moves of protons away from an intermediate's centre or within the reactants' and products' complexes, and a metal's uptake of water are all taken to be fast.", "barriers_and_rates": "The barrier is the largest rise in free energy along the path, from the separate reactants, their complex, or any intermediate that is reached before that rise's top. B3LYP-D4, with estimated thermal terms, judges which minima off the path are so reached. But where such a minimum seemed deep enough to raise the barrier, and its way in lay within about 30 kJ/mol of that top, ωB97M-V at 25 °C settles it for all methods. Every method's barrier is along the path that is lowest by ωB97M-V, which needn't be its own lowest. Rates are Eyring's, with no tunnelling or recrossing. The continuum is that of pure water at 25 °C at every temperature, which is a rough stand-in for a hot or concentrated bath, and its own entropy is counted in the energy. Bringing molecules together costs a gas's entropy here, so a barrier from the separate reactants probably grows too fast with temperature, by roughly 15 kJ/mol in 100 K, and these rates give no reliable activation energy."}, "known_errors": "These calculations missed their check against measurements, in every method. On 31 measured rates of molecules in water, ωB97M-V's barriers are 13 kJ/mol (17%) off on average, which is over a hundredfold in rate. It orders 49 of 53 clearly different pairs of molecules' rates rightly, but its differences are about as far off as the measured ones are large. Against 19 etch rates of Si, Ge and their compounds, each taken as one site's barrier, it's 27 kJ/mol (30%) off, and orders only 16 of 21 clear pairs rightly, so it doesn't predict selectivities. Its 22 activation energies are 30 kJ/mol (51%) too low on average. No molecule tested an oxidation, fluoride's attack on Si, or any bond of Si or Ge but Si–O, and nothing tested HfO₂, ZrO₂, a low-k film or any III–V compound but AlN. For Si–Si and Si–H bonds, ωB97M-V's barriers are 4 kJ/mol (5%) off on average against five etch rates of silicon, in baths with no oxidant. Water's own path also runs in such a bath, so a barrier above water's doesn't mean that this etchant slows the step. In our own tests, three new searches in place of the one, with an earlier and less thorough way of following them up, moved 102 barriers by 4 kJ/mol (6%) on average, 13 of them by over 10, and by at most 26. Converging and vibrating the structures again in a triple-zeta basis on every atom moved 21 smaller cases' barriers by 1.2 kJ/mol (1.4%) on average, and by at most 4. The forces leave out the grid's response. Adding it, on a finer grid, moved 34 structures' free energies by 0.3 kJ/mol on average (0.4% of a typical barrier), and by at most 3.", "separate_reactants": {"about": "The zero of every level is the cluster alone at 1 mol/L, and the etchant together with its waters at 1 mol/L, each in the continuum.", "cluster": {"centre": "Si3", "centre's_charge": 1.52, "centre's_neighbours": [{"atoms": "Si3–Si2", "group": "SiH₂(B), which leaves", "length_ang": 2.339, "bond_order": 0.91, "charge": 0.23}, {"atoms": "Si3–O4", "group": "OH", "length_ang": 1.67, "bond_order": 0.71, "charge": -0.93, "hydrogen_bonds_accepted": 0, "angle_from_the_leaving_atom": 111}, {"atoms": "Si3–O5", "group": "OH", "length_ang": 1.66, "bond_order": 0.73, "charge": -0.92, "hydrogen_bonds_accepted": 0, "angle_from_the_leaving_atom": 120}, {"atoms": "Si3–O6", "group": "OH", "length_ang": 1.666, "bond_order": 0.72, "charge": -0.92, "hydrogen_bonds_accepted": 0, "angle_from_the_leaving_atom": 112}], "highest_filled_eV": -8.521, "lowest_empty_eV": 0.82}, "etchant_with_its_waters": {"molecules": "OH⁻ + 3 H₂O", "highest_filled_eV": -9.85}}, "mechanism": "associative: the centre takes a new group, and the bond breaks afterwards", "lowest_path_found": [{"point": "the reactants' complex", "molecules": "BSi₂H₇O₃²⁻ + 4 H₂O", "free_energy_at_25_C_kJ_per_mol": {"ωB97M-V": -2.6, "PBE0-D3(BJ)": -4.3, "r²SCAN-D4": -8.3, "LC-ωPBE-D3(BJ)": 1.3, "CCSD(T)": -3.9, "ωB97M-V in C-PCM": -3.0}, "energy_without_thermal_terms_by_ωB97M-V_kJ_per_mol": -75.9, "centre": "Si3", "centre's_charge": 1.5, "centre's_neighbours": [{"atoms": "Si3–Si2", "group": "SiH₂(B), which leaves", "length_ang": 2.353, "bond_order": 0.88, "charge": 0.18}, {"atoms": "Si3–O4", "group": "O", "length_ang": 1.609, "bond_order": 0.9, "charge": -1.04, "hydrogen_bonds_accepted": 3, "angle_from_the_leaving_atom": 112}, {"atoms": "Si3–O5", "group": "OH", "length_ang": 1.682, "bond_order": 0.68, "charge": -0.96, "hydrogen_bonds_accepted": 0, "angle_from_the_leaving_atom": 109}, {"atoms": "Si3–O6", "group": "OH", "length_ang": 1.683, "bond_order": 0.69, "charge": -0.93, "hydrogen_bonds_accepted": 0, "angle_from_the_leaving_atom": 114}], "imaginary_modes_counted_as_real_per_cm": ["15i"]}, {"point": "saddle 1", "what": "Between the two ends of its descents, Si3–O7 forms.", "unstable_mode_per_cm": "157i", "that_mode_mostly_changes": ["Si3–O7"], "free_energy_at_25_C_kJ_per_mol": {"ωB97M-V": 49.9, "PBE0-D3(BJ)": 54.8, "r²SCAN-D4": 45.9, "LC-ωPBE-D3(BJ)": 58.9, "CCSD(T)": 54.7, "ωB97M-V in C-PCM": 48.5}, "energy_without_thermal_terms_by_ωB97M-V_kJ_per_mol": -28.1, "centre": "Si3", "centre's_charge": 1.49, "centre's_neighbours": [{"atoms": "Si3–Si2", "group": "SiH₂(B), which leaves", "length_ang": 2.343, "bond_order": 0.9, "charge": 0.23}, {"atoms": "Si3–O4", "group": "OH", "length_ang": 1.717, "bond_order": 0.63, "charge": -0.95, "hydrogen_bonds_accepted": 0, "angle_from_the_leaving_atom": 102}, {"atoms": "Si3–O5", "group": "OH", "length_ang": 1.685, "bond_order": 0.69, "charge": -0.93, "hydrogen_bonds_accepted": 0, "angle_from_the_leaving_atom": 121}, {"atoms": "Si3–O6", "group": "OH", "length_ang": 1.67, "bond_order": 0.71, "charge": -0.93, "hydrogen_bonds_accepted": 0, "angle_from_the_leaving_atom": 119}, {"atoms": "Si3–O7", "group": "OH", "length_ang": 2.368, "bond_order": 0.21, "charge": -0.9, "hydrogen_bonds_accepted": 2, "angle_from_the_leaving_atom": 84}]}, {"point": "intermediate 1", "what": "an adduct", "molecules": "BSi₂H₉O₄²⁻ + 3 H₂O", "free_energy_at_25_C_kJ_per_mol": {"ωB97M-V": 37.2, "PBE0-D3(BJ)": 44.4, "r²SCAN-D4": 39.6, "LC-ωPBE-D3(BJ)": 43.9, "CCSD(T)": 38.0, "ωB97M-V in C-PCM": 40.5}, "energy_without_thermal_terms_by_ωB97M-V_kJ_per_mol": -49.5, "centre": "Si3", "centre's_charge": 1.49, "centre's_neighbours": [{"atoms": "Si3–Si2", "group": "SiH₂(B), which leaves", "length_ang": 2.366, "bond_order": 0.87, "charge": 0.19}, {"atoms": "Si3–O4", "group": "OH", "length_ang": 1.709, "bond_order": 0.68, "charge": -0.93, "hydrogen_bonds_accepted": 0, "angle_from_the_leaving_atom": 123}, {"atoms": "Si3–O5", "group": "OH", "length_ang": 1.788, "bond_order": 0.54, "charge": -0.91, "hydrogen_bonds_accepted": 1, "angle_from_the_leaving_atom": 91}, {"atoms": "Si3–O6", "group": "OH", "length_ang": 1.856, "bond_order": 0.48, "charge": -0.93, "hydrogen_bonds_accepted": 1, "angle_from_the_leaving_atom": 92}, {"atoms": "Si3–O10", "group": "OH", "length_ang": 1.72, "bond_order": 0.63, "charge": -0.89, "hydrogen_bonds_accepted": 1, "angle_from_the_leaving_atom": 122}]}, {"point": "saddle 2", "what": "Between the two ends of its descents, Si3–Si2 breaks and H17 moves from O5 to Si2.", "unstable_mode_per_cm": "189i", "that_mode_mostly_changes": ["Si2–Si3"], "free_energy_at_25_C_kJ_per_mol": {"ωB97M-V": 77.9, "PBE0-D3(BJ)": 80.2, "r²SCAN-D4": 77.9, "LC-ωPBE-D3(BJ)": 97.7, "CCSD(T)": 80.1, "ωB97M-V in C-PCM": 71.3}, "energy_without_thermal_terms_by_ωB97M-V_kJ_per_mol": -0.1, "centre": "Si3", "centre's_charge": 1.79, "centre's_neighbours": [{"atoms": "Si3–Si2", "group": "SiH₂(B), which leaves", "length_ang": 3.071, "bond_order": 0.34, "charge": -0.24}, {"atoms": "Si3–O4", "group": "OH", "length_ang": 1.671, "bond_order": 0.69, "charge": -0.88, "hydrogen_bonds_accepted": 1, "angle_from_the_leaving_atom": 79}, {"atoms": "Si3–O5", "group": "OH", "length_ang": 1.682, "bond_order": 0.67, "charge": -0.89, "hydrogen_bonds_accepted": 1, "angle_from_the_leaving_atom": 83}, {"atoms": "Si3–O6", "group": "OH", "length_ang": 1.67, "bond_order": 0.69, "charge": -0.96, "hydrogen_bonds_accepted": 0, "angle_from_the_leaving_atom": 178}, {"atoms": "Si3–O7", "group": "OH", "length_ang": 1.667, "bond_order": 0.71, "charge": -0.92, "hydrogen_bonds_accepted": 0, "angle_from_the_leaving_atom": 84}], "other_imaginary_modes_counted_as_real_per_cm": ["7i"]}, {"point": "the products' complex", "molecules": "SiH₃O₄⁻ + BSiH₆⁻ + 3 H₂O", "free_energy_at_25_C_kJ_per_mol": {"ωB97M-V": -120.1, "PBE0-D3(BJ)": -100.9, "r²SCAN-D4": -117.9, "LC-ωPBE-D3(BJ)": -102.6, "CCSD(T)": -116.7, "ωB97M-V in C-PCM": -122.9}, "energy_without_thermal_terms_by_ωB97M-V_kJ_per_mol": -189.9, "centre": "Si3", "centre's_charge": 1.87, "centre's_neighbours": [{"atoms": "Si3–Si2", "group": "SiH₃(B), which leaves", "length_ang": 6.121, "bond_order": 0, "charge": 0.52}, {"atoms": "Si3–O4", "group": "O", "length_ang": 1.588, "bond_order": 0.96, "charge": -1.1, "hydrogen_bonds_accepted": 2}, {"atoms": "Si3–O5", "group": "OH", "length_ang": 1.661, "bond_order": 0.7, "charge": -0.93, "hydrogen_bonds_accepted": 0}, {"atoms": "Si3–O6", "group": "OH", "length_ang": 1.661, "bond_order": 0.71, "charge": -0.96, "hydrogen_bonds_accepted": 0}, {"atoms": "Si3–O7", "group": "OH", "length_ang": 1.662, "bond_order": 0.7, "charge": -0.93, "hydrogen_bonds_accepted": 0}]}], "barrier": {"at_25_C_kJ_per_mol": {"ωB97M-V": 80.4, "PBE0-D3(BJ)": 84.5, "r²SCAN-D4": 86.2, "LC-ωPBE-D3(BJ)": 97.7, "CCSD(T)": 83.9, "ωB97M-V in C-PCM": 74.3}, "range_over_the_methods_kJ_per_mol": 23.4, "that_range_as_percent_of_ωB97M-V's_barrier": 29, "by_ωB97M-V_it_runs": "from the reactants' complex to saddle 2", "its_parts_by_ωB97M-V_kJ_per_mol": {"energy_in_a_vacuum": 82.2, "the_continuum": -6.4, "zero_point_energy": 0.9, "thermal_enthalpy": -3.7, "minus_T_times_entropy": 7.3}, "the_same_rise_by_the_structures'_B3LYP-D4_kJ_per_mol": 108.0}, "rates": [{"celsius": 25, "barrier_by_ωB97M-V_kJ_per_mol": 80.4, "log10_of_the_rate_per_second_with_1_mol_per_L_of_etchant": {"ωB97M-V": -1.3, "PBE0-D3(BJ)": -2.0, "r²SCAN-D4": -2.3, "LC-ωPBE-D3(BJ)": -4.3, "CCSD(T)": -1.9, "ωB97M-V in C-PCM": -0.2}, "log10_of_the_dilute_rate_constant_from_the_separate_reactants_by_ωB97M-V_L_per_mol_s": -0.8}, {"celsius": 80, "barrier_by_ωB97M-V_kJ_per_mol": 89.3, "log10_of_the_rate_per_second_with_1_mol_per_L_of_etchant": {"ωB97M-V": -0.3, "PBE0-D3(BJ)": -0.7, "r²SCAN-D4": -0.4, "LC-ωPBE-D3(BJ)": -3.3, "CCSD(T)": -0.7, "ωB97M-V in C-PCM": 0.6}}], "another_path": {"mechanism": "associative: the centre takes a new group, and the bond breaks afterwards", "points": ["the reactants' complex", "saddle 1", "intermediate 1", {"point": "saddle 3", "what": "Between the two ends of its descents, Si3–Si2 breaks.", "unstable_mode_per_cm": "190i", "that_mode_mostly_changes": ["Si2–Si3"], "free_energy_at_25_C_kJ_per_mol": {"ωB97M-V": 82.5, "PBE0-D3(BJ)": 85.0, "r²SCAN-D4": 82.6, "LC-ωPBE-D3(BJ)": 102.4, "CCSD(T)": 84.7, "ωB97M-V in C-PCM": 76.4}, "energy_without_thermal_terms_by_ωB97M-V_kJ_per_mol": 0.1, "centre": "Si3", "centre's_charge": 1.79, "centre's_neighbours": [{"atoms": "Si3–Si2", "group": "SiH₂(B), which leaves", "length_ang": 3.054, "bond_order": 0.34, "charge": -0.23}, {"atoms": "Si3–O4", "group": "OH", "length_ang": 1.672, "bond_order": 0.69, "charge": -0.96, "hydrogen_bonds_accepted": 0, "angle_from_the_leaving_atom": 176}, {"atoms": "Si3–O5", "group": "OH", "length_ang": 1.657, "bond_order": 0.74, "charge": -0.91, "hydrogen_bonds_accepted": 0, "angle_from_the_leaving_atom": 80}, {"atoms": "Si3–O6", "group": "OH", "length_ang": 1.684, "bond_order": 0.67, "charge": -0.89, "hydrogen_bonds_accepted": 1, "angle_from_the_leaving_atom": 83}, {"atoms": "Si3–O7", "group": "OH", "length_ang": 1.684, "bond_order": 0.67, "charge": -0.89, "hydrogen_bonds_accepted": 1, "angle_from_the_leaving_atom": 83}]}, {"point": "intermediate 2", "what": "an intermediate with the bond broken and a new group on the centre", "molecules": "SiH₄O₄ + BSiH₅²⁻ + 3 H₂O", "free_energy_at_25_C_kJ_per_mol": {"ωB97M-V": 49.6, "PBE0-D3(BJ)": 49.0, "r²SCAN-D4": 40.3, "LC-ωPBE-D3(BJ)": 69.1, "CCSD(T)": 53.7, "ωB97M-V in C-PCM": 46.2}, "energy_without_thermal_terms_by_ωB97M-V_kJ_per_mol": -29.2, "centre": "Si3", "centre's_charge": 1.93, "centre's_neighbours": [{"atoms": "Si3–Si2", "group": "SiH₂(B), which leaves", "length_ang": 3.936, "bond_order": 0, "charge": -0.26}, {"atoms": "Si3–O4", "group": "OH", "length_ang": 1.641, "bond_order": 0.75, "charge": -0.92, "hydrogen_bonds_accepted": 0, "angle_from_the_leaving_atom": 162}, {"atoms": "Si3–O5", "group": "OH", "length_ang": 1.637, "bond_order": 0.75, "charge": -0.92, "hydrogen_bonds_accepted": 0, "angle_from_the_leaving_atom": 81}, {"atoms": "Si3–O6", "group": "OH", "length_ang": 1.632, "bond_order": 0.77, "charge": -0.96, "hydrogen_bonds_accepted": 0, "angle_from_the_leaving_atom": 54}, {"atoms": "Si3–O8", "group": "OH", "length_ang": 1.647, "bond_order": 0.73, "charge": -0.93, "hydrogen_bonds_accepted": 1, "angle_from_the_leaving_atom": 84}]}, {"point": "saddle 4", "what": "Between the two ends of its descents, H18 moves from O6 to Si2.", "unstable_mode_per_cm": "812i", "that_mode_mostly_changes": ["Si2–H18", "O6–H18"], "free_energy_at_25_C_kJ_per_mol": {"ωB97M-V": 47.2, "PBE0-D3(BJ)": 45.6, "r²SCAN-D4": 33.4, "LC-ωPBE-D3(BJ)": 65.0, "CCSD(T)": 52.4, "ωB97M-V in C-PCM": 46.1}, "energy_without_thermal_terms_by_ωB97M-V_kJ_per_mol": -21.7, "note": "By ωB97M-V, with the thermal terms, it lies under a neighbouring minimum, and so is no barrier from that side.", "centre": "Si3", "centre's_charge": 1.91, "centre's_neighbours": [{"atoms": "Si3–Si2", "group": "SiH₂(B), which leaves", "length_ang": 3.844, "bond_order": 0, "charge": -0.14}, {"atoms": "Si3–O4", "group": "OH", "length_ang": 1.648, "bond_order": 0.73, "charge": -0.92, "hydrogen_bonds_accepted": 0, "angle_from_the_leaving_atom": 161}, {"atoms": "Si3–O5", "group": "OH", "length_ang": 1.644, "bond_order": 0.73, "charge": -0.92, "hydrogen_bonds_accepted": 0, "angle_from_the_leaving_atom": 80}, {"atoms": "Si3–O6", "group": "OH", "length_ang": 1.616, "bond_order": 0.83, "charge": -1.02, "hydrogen_bonds_accepted": 0, "angle_from_the_leaving_atom": 51}, {"atoms": "Si3–O8", "group": "OH", "length_ang": 1.656, "bond_order": 0.7, "charge": -0.93, "hydrogen_bonds_accepted": 1, "angle_from_the_leaving_atom": 87}], "other_changing_bonds": [{"atoms": "Si2–H18", "length_ang": 1.984, "bond_order": 0.41}, {"atoms": "O6–H18", "length_ang": 1.148, "bond_order": 0.48}]}, "the products' complex"], "barrier_at_25_C_kJ_per_mol": {"ωB97M-V": 85.1, "PBE0-D3(BJ)": 89.3, "r²SCAN-D4": 90.9, "LC-ωPBE-D3(BJ)": 102.4, "CCSD(T)": 88.5, "ωB97M-V in C-PCM": 79.4}}, "net_reaction": {"about": "That bond's reaction with the neutral reagent, between separate molecules in the continuum with no explicit water, each at 1 mol/L but for water, which is pure. Against eight measured equilibria, ωB97M-V's net reactions are 28 kJ/mol (109%) too favourable for the four in which HF replaces a borate's OH, and 6 (47%) off on average for the rest.", "smiles": "O + [BH3-][SiH2][Si](O)(O)O >> O[Si](O)(O)O + [BH3-][SiH3]", "free_energy_at_25_C_kJ_per_mol": {"ωB97M-V": -125.7, "PBE0-D3(BJ)": -107.0, "r²SCAN-D4": -121.3, "LC-ωPBE-D3(BJ)": -113.5, "CCSD(T)": -121.9, "ωB97M-V in C-PCM": -131.2}, "energy_without_thermal_terms_by_ωB97M-V_kJ_per_mol": -107.6}, "starts_in_the_search": 7548, "doubts": ["With a charge of -2, the continuum's errors are likely to be much larger than usual."], "series": ["Si(OH)₃ bound to a substituted Si, in which what changes is the group that leaves", "Si(OH)₃–SiH₂BH₃⁻ with each etchant"], "structures_ang": {"the separate cluster": ["B 0.891 0.450 2.001", "Si -0.408 1.034 0.567", "Si -0.320 -0.442 -1.246", "O -0.747 -1.983 -0.768", "O -1.241 -0.161 -2.598", "O 1.186 -0.469 -1.957", "H 0.591 -0.702 2.337", "H 0.841 1.210 2.975", "H 2.025 0.461 1.505", "H -1.867 1.064 0.937", "H -0.184 2.386 -0.051", "H -0.516 -2.241 0.138", "H -2.201 -0.127 -2.479", "H 1.950 -0.481 -1.361"], "the reactants' complex": ["B -1.518 -0.677 -2.210", "Si -1.461 -1.585 -0.395", "Si 0.348 -0.950 0.970", "O 0.371 0.632 1.264", "O 1.773 -1.471 0.244", "O 0.382 -1.725 2.464", "O 1.639 2.104 -0.514", "O 1.831 -0.066 -2.194", "O 1.034 1.580 3.629", "O -1.754 1.959 0.336", "H -2.566 -0.960 -2.803", "H -0.559 -1.075 -2.888", "H -1.437 0.550 -2.070", "H -2.691 -1.355 0.448", "H -1.407 -3.091 -0.464", "H 1.158 1.563 0.190", "H 1.910 -1.080 -0.649", "H 0.336 -2.693 2.442", "H 0.993 2.768 -0.797", "H 0.915 -0.282 -2.460", "H 1.757 0.788 -1.701", "H 0.967 0.837 4.245", "H 0.784 1.190 2.735", "H -0.976 1.469 0.731", "H -1.829 1.570 -0.552"], "saddle 1": ["B 2.170 2.272 -0.238", "Si 1.842 0.793 1.111", "Si 0.990 -1.190 0.198", "O 2.420 -1.949 -0.374", "O 0.451 -2.449 1.179", "O 0.286 -1.157 -1.316", "O -1.104 -0.306 0.861", "O -2.388 -0.072 -2.225", "O -3.145 -1.619 -0.003", "O -1.462 1.885 -0.465", "H 2.966 1.849 -1.086", "H 2.649 3.260 0.334", "H 1.119 2.603 -0.806", "H 3.124 0.352 1.781", "H 0.993 1.171 2.295", "H 3.110 -2.040 0.298", "H -0.413 -2.217 1.554", "H -0.597 -0.760 -1.397", "H -1.041 -0.070 1.797", "H -2.774 -0.656 -1.534", "H -2.114 0.731 -1.726", "H -2.343 -1.144 0.418", "H -2.868 -2.541 -0.108", "H -0.560 2.204 -0.653", "H -1.309 1.050 0.105"], "intermediate 1": ["B -1.953 1.259 -0.198", "Si -0.733 0.221 -1.458", "Si 1.169 -0.844 -0.536", "O 2.253 -1.797 -1.452", "O 0.210 -2.301 -0.141", "O 2.216 0.662 -0.817", "O -0.549 0.144 2.669", "O 1.304 2.758 0.637", "O -2.351 -2.228 0.691", "O 1.587 -0.691 1.126", "H -2.908 1.721 -0.835", "H -1.339 2.191 0.338", "H -2.401 0.521 0.694", "H -0.207 1.110 -2.561", "H -1.497 -0.818 -2.242", "H 3.006 -1.274 -1.764", "H 0.700 -2.958 0.377", "H 2.142 0.986 -1.727", "H -1.178 0.440 1.986", "H 0.343 2.607 0.598", "H 1.674 2.004 0.104", "H -1.399 -2.273 0.399", "H -2.536 -1.273 0.694", "H 0.218 -0.188 2.145", "H 2.227 0.021 1.274"], "saddle 2": ["B 1.485 -2.598 1.309", "Si 2.598 -1.254 0.194", "Si 0.404 0.307 -1.282", "O -0.468 -0.998 -0.707", "O 0.791 1.498 -0.159", "O -0.811 1.103 -2.106", "O 1.396 0.087 -2.603", "O -2.981 1.885 -0.504", "O -1.043 3.099 1.088", "O -2.933 -0.726 0.444", "H 0.565 -3.055 0.596", "H 0.951 -1.967 2.240", "H 2.105 -3.569 1.776", "H 3.659 -0.654 1.125", "H 3.561 -2.045 -0.703", "H 0.047 -1.646 -0.174", "H 1.545 1.181 0.372", "H -1.594 1.383 -1.582", "H 2.217 -0.334 -2.287", "H -3.069 0.994 -0.092", "H -2.395 2.384 0.110", "H -0.331 2.566 0.654", "H -0.861 4.016 0.833", "H -2.803 -0.791 1.402", "H -2.033 -0.866 0.056"], "the products' complex": ["B -0.268 -0.767 -1.808", "Si -0.702 -1.864 -3.436", "Si 1.369 1.627 1.146", "O -0.095 1.745 1.750", "O 1.435 1.803 -0.504", "O 2.123 0.209 1.570", "O 2.420 2.831 1.602", "O 0.293 -1.866 1.305", "O -2.079 1.553 -0.026", "O -1.233 -0.266 2.942", "H 0.827 -1.115 -1.362", "H -1.149 -0.952 -0.961", "H -0.241 0.427 -2.126", "H 0.281 -1.756 -4.570", "H -2.016 -1.551 -4.098", "H 0.016 -1.619 0.401", "H 0.897 1.167 -1.019", "H 1.551 -0.594 1.510", "H 2.467 3.016 2.551", "H -0.344 -1.402 1.902", "H -1.747 0.834 -0.593", "H -1.344 1.667 0.644", "H -0.786 -3.348 -3.202", "H -0.772 0.541 2.532", "H -0.902 -0.318 3.850"], "saddle 3": ["B 1.798 -0.277 3.691", "Si 1.994 -0.860 1.715", "Si -0.357 0.554 0.373", "O -1.654 1.398 -0.259", "O -0.384 1.299 1.853", "O -0.957 -1.012 0.223", "O 0.822 0.999 -0.743", "O 0.364 1.186 -3.435", "O -2.264 -1.912 -2.010", "O -2.330 0.724 -2.904", "H 0.855 -0.917 4.189", "H 1.487 0.933 3.726", "H 2.808 -0.419 4.402", "H 3.377 -0.422 1.214", "H 2.255 -2.370 1.697", "H -1.916 1.180 -1.181", "H 0.313 1.004 2.477", "H -0.247 -1.620 0.504", "H 1.640 0.514 -0.523", "H 0.579 1.163 -2.470", "H 0.543 2.098 -3.711", "H -1.822 -1.634 -1.169", "H -3.132 -2.248 -1.738", "H -2.363 -0.240 -2.702", "H -1.410 0.882 -3.219"], "intermediate 2": ["B -0.253 -2.049 -1.429", "Si 0.809 -1.914 0.350", "Si -2.025 0.774 0.837", "O -3.393 1.527 1.340", "O -2.475 0.172 -0.617", "O -1.577 -0.369 1.911", "O 0.563 1.548 -1.803", "O -0.803 1.861 0.645", "O 1.449 1.057 1.847", "O 2.998 1.020 -0.562", "H -1.376 -2.519 -1.176", "H 0.271 -2.728 -2.328", "H -0.441 -0.909 -1.909", "H 2.266 -1.593 -0.055", "H 1.086 -3.366 0.763", "H -3.348 2.060 2.148", "H -1.825 -0.417 -1.063", "H -0.714 -0.860 1.627", "H 0.297 0.624 -1.981", "H 0.037 1.662 1.151", "H 0.042 1.775 -1.002", "H 1.209 0.099 1.681", "H 2.108 1.229 1.139", "H 2.914 0.053 -0.453", "H 2.180 1.261 -1.062"], "saddle 4": ["B -0.241 -2.065 -1.490", "Si 0.681 -1.937 0.354", "Si -1.994 0.774 0.874", "O -3.369 1.531 1.377", "O -2.472 0.175 -0.580", "O -1.476 -0.345 1.918", "O 0.549 1.516 -1.814", "O -0.802 1.895 0.620", "O 1.481 1.115 1.849", "O 2.965 1.017 -0.552", "H -1.341 -2.623 -1.334", "H 0.399 -2.669 -2.366", "H -0.479 -0.923 -1.942", "H 2.154 -1.559 0.123", "H 0.934 -3.372 0.821", "H -3.330 2.015 2.214", "H -1.815 -0.386 -1.048", "H -0.568 -0.917 1.511", "H 0.274 0.595 -1.991", "H 0.036 1.725 1.129", "H 0.025 1.753 -1.016", "H 1.211 0.170 1.752", "H 2.116 1.230 1.106", "H 2.913 0.049 -0.450", "H 2.148 1.235 -1.066"]}, "run_times": ["search by a learned potential (OrbMol-v2) plus a model of solvation (25 atoms): 644 s on 32 vCPUs (AMD EPYC).", "convergence of saddles, with the descents to their ends, by B3LYP-D4 in C-PCM water, in PySCF, 5 runs (25 atoms): 501 to 3,419 s each on 8 vCPUs (AMD EPYC, Intel Xeon).", "relaxation of the lowest candidates by B3LYP-D4 in C-PCM water, in PySCF, 6 runs (25 atoms): 84 to 4,503 s each on 8 vCPUs (AMD EPYC).", "vibrations by B3LYP-D4 in C-PCM water, in PySCF, 8 runs (25 atoms): 529 to 1,478 s each on 16 vCPUs (AMD EPYC, Intel Xeon).", "search by a learned potential (OrbMol-v2) plus a model of solvation, 2 runs (11 to 14 atoms): 103 to 298 s each on 16 vCPUs (AMD EPYC).", "relaxation of the lowest candidates by B3LYP-D4 in C-PCM water, in PySCF, 5 runs (3 to 14 atoms): 17 to 170 s each on 4 vCPUs (AMD EPYC, Intel Xeon).", "vibrations by B3LYP-D4 in C-PCM water, in PySCF, 5 runs (3 to 14 atoms): 7 to 598 s each on 4 vCPUs (AMD EPYC, Intel Xeon).", "search by a learned potential (OrbMol-v2) plus a model of solvation, 3 runs (3 to 9 atoms): 10 to 208 s each on 4 vCPUs (AMD EPYC, Intel Xeon).", "def2-TZVPD single points in PySCF, in four functionals in SMD water, and in ωB97M-V also in C-PCM and a vacuum, 13 runs (3 to 25 atoms): 18 to 889 s each on 4 vCPUs (AMD EPYC, Intel Xeon)."]}